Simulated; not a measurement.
{"formula": "RbIrF5", "space_group": "C2/c", "property": "electric field gradients and quadrupole couplings", "method": {"name": "r²SCAN", "program": "dft", "known_error": "These runs use the DFT code's usual PAW data, as the ground state did."}, "notes": ["The gradients are for atoms at rest. Vzz is the tensor's principal value of largest size. A coupling is the size of eQVzz/h, for the isotope's tabulated quadrupole moment Q (Stone, IAEA, INDC(NDS)-0833, 2021). A site's number counts its element's sites in the structure's order.", "Spin–orbit coupling is left out, which can move the gradients at and beside Ir. In our tests it moved some heavy elements' by next to nothing, and Bi's in Bi₂Se₃ by over half.", "The gradients are those of the magnetic state, whose order, uneven filling of the orbitals or slight distortion can give a site a gradient or an asymmetry that the structure's symmetry forbids. Where it makes a site's atoms differ, the largest is given. An NQR line leaves out the hyperfine field of that order, which would split it.", "The gradient at Ir depends on how its open d shell is filled, which spin–orbit coupling, left out here, can change. In our tests on four salts of Fe with nearly degenerate d orbitals, the splittings were mostly 1.6 to 3 times too large.", "The remaining notes are on the crystal's structure and ground state.", "The magnetic orders were compared without spin–orbit coupling, which is strong on Ir, and can change which is lowest.", "r²SCAN can choose the wrong magnetic order, or give one to a crystal that really has none."], "caution": "The crystal's structure or ground state is in some doubt; see the notes after the results.", "values": {"sites": {"Rb": {"Vzz_1e21_V_per_m2": 1.15, "asymmetry": 0.63, "isotope": "87Rb", "quadrupole_coupling_size_MHz": 3.7, "highest_NQR_line_MHz": 1.97}, "Ir": {"Vzz_1e21_V_per_m2": -11.5, "asymmetry": 0.3, "Vzz_axis": "at 84° to its shortest bond (to F)", "isotope": "191Ir", "quadrupole_coupling_size_MHz": 228, "highest_NQR_line_MHz": 116}, "F1": {"Vzz_1e21_V_per_m2": 20.0, "asymmetry": 0.58}, "F2": {"Vzz_1e21_V_per_m2": 17.1, "asymmetry": 0.4}, "F3": {"Vzz_1e21_V_per_m2": 17.0, "asymmetry": 0.36}}}, "structure": {"cell": {"a": 7.877, "b": 7.886, "c": 7.488, "beta": 93.87}, "sites": [["Rb", "4e", 0, 0.4656, 0.25], ["Ir", "4a", 0, 0, 0], ["F", "4e", 0, 0.0933, 0.25], ["F", "8f", 0.0652, 0.2265, 0.5675], ["F", "8f", 0.2356, 0.0583, 0.9906]], "relaxed_in": "r²SCAN", "starting_structure": "a calculated one from the Alexandria database"}, "ground_state": {"method": "r²SCAN", "program": "dft", "energy_above_hull_meV_per_atom": 13, "magnetic_order": "antiferromagnetic"}, "notes_on_the_results": {"notes": ["By Löwdin's projections in the DFT code, Ir's d orbitals hold 6.72 electrons, and dxy + dx²−y² − (dxz + dyz)/2 − dz² is −0.56, with z along the axis of Vzz. These counts move charge from anions to cations, so they compare only between sites with like neighbours, and to about 0.03 electron. A positive imbalance makes Vzz more positive, but uneven p orbitals, which aren't counted, often outweigh it.", "The gradient at Ir is less sure than the known error says.", "The remaining notes are on the crystal's structure and ground state.", "The crystal lies 13 meV per atom above another structure of this formula, one built by analogy in space group P2_12_12_1.", "Without a U, the gap in r²SCAN of a compound with moments on an open d shell can be several times too narrow.", "We don't give the band gap with spin–orbit coupling, which is in doubt."]}, "run_times": {"this_property": ["r²SCAN single point with electric field gradients (28 atoms, 96 k-points, spin-polarised): 24 s on 16 vCPUs (Intel Xeon).", "r²SCAN single point (28 atoms, 96 k-points, spin-polarised): 50 s on 16 vCPUs (Intel Xeon).", "Together these used 20 vCPU-minutes."]}}